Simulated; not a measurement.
{"formula": "MnAl", "space_group": "Pmma", "property": "electric field gradients and quadrupole couplings", "method": {"name": "r²SCAN", "program": "dft", "known_error": "In our tests on 74 crystals, none a known magnet or with a U, 83 quadrupole couplings lay typically 10% from the measured ones, but small ones can be far off, and in four salts with nearly degenerate d orbitals Fe's Mössbauer splittings were mostly 1.6 to 3 times too large."}, "notes": ["The gradients are for atoms at rest. Vzz is the tensor's principal value of largest size. A coupling is the size of eQVzz/h, for the isotope's tabulated quadrupole moment Q (Stone, IAEA, INDC(NDS)-0833, 2021). A site's number counts its element's sites in the structure's order.", "The gradients are those of the magnetic state, whose order, uneven filling of the orbitals or slight distortion can give a site a gradient or an asymmetry that the structure's symmetry forbids. Where it makes a site's atoms differ, the largest is given. An NQR line leaves out the hyperfine field of that order, which would split it.", "The remaining notes are on the crystal's structure and ground state.", "r²SCAN can give a metal moments that are too large, or that the real one lacks, and can choose the wrong order.", "r²SCAN's large moments on Mn made several metals' volumes over 5% too large in our tests."], "caution": "Some of these results are doubtful; see the notes after them.", "values": {"sites": {"Mn1": {"Vzz_1e21_V_per_m2": 2.18, "asymmetry": 0.68, "isotope": "55Mn", "quadrupole_coupling_size_MHz": 17.4, "highest_NQR_line_MHz": 4.85}, "Mn2": {"Vzz_1e21_V_per_m2": 4.97, "asymmetry": 0.04, "isotope": "55Mn", "quadrupole_coupling_size_MHz": 39.6, "highest_NQR_line_MHz": 11.9}, "Al1": {"Vzz_1e21_V_per_m2": 0.5, "asymmetry": 0.37, "Vzz_axis": "along b (towards a neighbouring Al)", "isotope": "27Al", "quadrupole_coupling_size_MHz": 1.77, "highest_NQR_line_MHz": 0.519}, "Al2": {"Vzz_1e21_V_per_m2": -0.97, "asymmetry": 0.21, "Vzz_axis": "at 47° to its shortest bond (to Mn)", "isotope": "27Al", "quadrupole_coupling_size_MHz": 3.43, "highest_NQR_line_MHz": 1.02}}}, "structure": {"cell": {"a": 13.201, "b": 2.786, "c": 4.554}, "sites": [["Mn", "2e", 0.25, 0, 0.0574], ["Mn", "4i", 0.0821, 0, 0.6861], ["Al", "2f", 0.25, 0.5, 0.5624], ["Al", "4j", 0.0836, 0.5, 0.1872]], "relaxed_in": "r²SCAN", "starting_structure": "a calculated one from the Alexandria database"}, "ground_state": {"method": "r²SCAN", "program": "dft", "energy_above_hull_meV_per_atom": 11, "magnetic_order": "antiferromagnetic"}, "notes_on_the_results": {"notes": ["By Löwdin's projections, Al1's p orbital along the axis of Vzz holds 0.82 electrons, and the two across it 0.89 each on average; Al2's p orbital along the axis of Vzz holds 0.95 electrons, and the two across it 0.81 each on average. These counts move charge from anions to cations, so they compare only between sites with like neighbours, and to about 0.03 electron. In our tests an imbalance of under 0.2 electron followed the gradient poorly.", "At Mn1 and Mn2, a coarser mesh of k-points may change the gradient by up to a quarter, or by 0.04 × 10²¹ V/m² where it is small.", "The remaining notes are on the crystal's structure and ground state.", "The crystal lies 11 meV per atom above another structure of this formula, one from the Materials Project in space group P4/mmm."]}, "run_times": {"this_property": ["r²SCAN single point with electric field gradients, 2 runs (24 atoms, spin-polarised): 37 s (270 k-points) and 49 s (576 k-points) on 16 vCPUs (AMD EPYC).", "r²SCAN single point (24 atoms, 270 k-points, spin-polarised): 44 s on 16 vCPUs (AMD EPYC).", "Together these used 35 vCPU-minutes."]}}